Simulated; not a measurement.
{"formula": "K2Tl3Br5", "space_group": "C2/m", "property": "electric field gradients and quadrupole couplings", "method": {"name": "r²SCAN+rVV10", "program": "dft", "known_error": "In our tests on 74 crystals, 83 quadrupole couplings of various elements lay typically 10% from the measured ones, and within 25% four times in five, though small ones can be far off."}, "notes": ["The gradients are for atoms at rest. Vzz is the tensor's principal value of largest size. A coupling is the size of eQVzz/h, for the isotope's tabulated quadrupole moment Q (Stone, IAEA, INDC(NDS)-0833, 2021). A site's number counts its element's sites in the structure's order.", "Spin–orbit coupling is left out, which can move the gradients at and beside Tl. In our tests it moved some heavy elements' by next to nothing, and Bi's in Bi₂Se₃ by over half.", "We haven't compared a gradient at Tl1 and Tl2 with measurement, so the known error doesn't cover it.", "The remaining notes are on the crystal's structure and ground state.", "Without spin–orbit coupling, the gap in r²SCAN+rVV10 of a halide of Tl or Pb is typically about 10% too narrow.", "With spin–orbit coupling a gap in r²SCAN+rVV10 is usually too narrow, so it needn't be nearer the real one than the gap without."], "structure": {"cell": {"a": 17.171, "b": 4.325, "c": 11.862, "beta": 126.73}, "sites": [["K", "4i", 0.1648, 0, 0.7657], ["Tl", "2a", 0, 0, 0], ["Tl", "4i", 0.3896, 0, 0.6366], ["Br", "2d", 0, 0.5, 0.5], ["Br", "4i", 0.2187, 0, 0.3009], ["Br", "4i", 0.3882, 0, 0.0743]], "relaxed_in": "r²SCAN+rVV10", "starting_structure": "a calculated one from the Alexandria database"}, "values": {"sites": {"K": {"Vzz_1e21_V_per_m2": -0.178, "asymmetry": 0.68, "isotope": "39K", "quadrupole_coupling_size_MHz": 0.26, "highest_NQR_line_MHz": 0.14}, "Tl1": {"Vzz_1e21_V_per_m2": -6.54, "asymmetry": 0.09}, "Tl2": {"Vzz_1e21_V_per_m2": 12.5, "asymmetry": 0.61}, "Br1": {"Vzz_1e21_V_per_m2": 6.18, "asymmetry": 0.67, "Vzz_axis": "towards a neighbouring Tl", "isotope": "79Br", "quadrupole_coupling_size_MHz": 46.2, "highest_NQR_line_MHz": 24.7}, "Br2": {"Vzz_1e21_V_per_m2": -2.66, "asymmetry": 0.18, "Vzz_axis": "along b", "isotope": "79Br", "quadrupole_coupling_size_MHz": 19.9, "highest_NQR_line_MHz": 9.99}, "Br3": {"Vzz_1e21_V_per_m2": 4.17, "asymmetry": 0.0, "Vzz_axis": "at 47° to its shortest bond (to Tl)", "isotope": "79Br", "quadrupole_coupling_size_MHz": 31.1, "highest_NQR_line_MHz": 15.6}}}, "ground_state": {"method": "r²SCAN+rVV10", "program": "dft", "energy_above_hull_meV_per_atom": 66, "magnetic_order": "none"}, "notes_on_the_results": {"notes": ["By Löwdin's projections, Br1's p orbital along the axis of Vzz holds 1.76 electrons, and the two across it 1.91 each on average; Br2's p orbital along the axis of Vzz holds 1.84 electrons, and the two across it 1.80 each on average; Br3's p orbital along the axis of Vzz holds 1.82 electrons, and the two across it 1.87 each on average. These counts move charge from anions to cations, so they compare only between sites with like neighbours, and to about 0.03 electron. In our tests an imbalance of under 0.2 electron followed the gradient poorly."]}, "run_times": {"this_property": ["r²SCAN+rVV10 single point with electric field gradients (10 atoms, 120 k-points): 4 s on 16 vCPUs (AMD EPYC).", "r²SCAN+rVV10 single point (10 atoms, 120 k-points): 10 s on 16 vCPUs (Intel Xeon).", "Together these used 3.7 vCPU-minutes."]}}